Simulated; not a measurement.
{"material": "A free film of anatase (I4₁/amd) TiO2 with (112) faces, 6 layers of cations thick, at its crystal's own lattice, with 4 × (H2O taken up) on each face of the cell", "series": ["A free film of anatase (I4₁/amd) TiO2 with (112) faces, 6 layers of cations thick, at its crystal's own lattice, with both faces ended alike. What changes is the ending.", "A free film of anatase (I4₁/amd) TiO2 with (112) faces, 6 layers of cations thick, at its crystal's own lattice, with n × (H2O taken up) on each face of the cell. What changes is the number n."], "method": "Plane-wave PAW DFT in VASP 6.6.1, with static nuclei and a 600 eV cutoff, on a neutral periodic film of Ti12O32H16 with 14 Å of vacuum and a dipole correction. It was cut from the crystal's r²SCAN+rVV10 structure (indexed on a cell of 3.775, 3.775 and 9.530 Å at 90.0°, 90.0° and 90.0°), with a face of 5.338 × 5.462 Å at 90.0°. Energies are on a 2×2 k-mesh that is shifted off Γ. Levels are on a 2×2 one with Γ, which can miss a band's edge, and so are HSE06's energies, as differences from r²SCAN+rVV10's. One-shot HSE06 is HSE06's energy and levels on r²SCAN+rVV10's orbitals, without self-consistency. There is no vibrational energy, substrate or electrode. The learned potential PET-MAD, with an electrostatic term of ours, relaxed 1130 arrangements of a face on 2 cuts of the crystal, with the inside held, and then 64 whole films. With its steps, r²SCAN+rVV10 relaxed 7 structures, and this is the lowest that keeps the phase. The others ended +0.12, +0.41, +0.43, +0.46, +0.48 and +0.51 eV from it. No larger cell was searched, and no other phase unless the film fell into it. Every atom was free, with no symmetry. The other functionals' values are single points on that structure and on its crystal's. By our own marks, a film keeps its phase if at most a twentieth of its middle layers' bonds break, as few are new, and as vectors they lie within 0.35 Å of the crystal's on average. A bond that moves by over 1.2 Å counts as broken.", "known_errors": ["r²SCAN+rVV10's adsorption energies of water, with no vibrations, against 10 heats measured on oxides' powders: 39% off on average (our mark is 25%), and 10 are too large in size; the changes between them are 59% off (mark 50%), and 26 of 33 go the right way. This missed our marks.", "r²SCAN+rVV10's adsorption energies of water and ammonia, with no vibrations, against 6 from thermal desorption off single faces of TiO2 and MgO: 24% off on average (our mark is 25%), and 5 are too large in size; the changes between them are 40% off (mark 50%), and 6 of 6 go the right way. This met our marks.", "r²SCAN+rVV10's surface energies with water, against 7 measured on powders: 62% off on average (our mark is 25%), and 0 are too large in size; the changes between them are 92% off (mark 50%), and 13 of 17 go the right way. This missed our marks.", "The crystals' ionisation energies in HSE06, one-shot or self-consistent, against 9 from photoemission on oxides and GaN: 7% off on average (our mark is 10%), and 3 are too large in size; the changes between them are 71% off (mark 50%), and 24 of 27 go the right way. This missed our marks.", "A search with twice the effort, from another seed, found a lower form, by over 0.02 J/m², in 3 of 34 films with an ending or moved ions that keep their phase. The largest gain was 0.09 J/m², or 8% of their mean surface energy.", "The records give the forms so found, but a film with no such start may have missed as much.", "With hydrogen on the faces, the levels depend on which of several nearly tied arrangements is lowest. In 33 of our first 94 watered films with several forms, those within 0.1 eV of each other differed by over 0.5 eV in the vacuum's step, and by up to 1.9 eV, or 30% of an ionisation energy.", "In PBEsol, Quantum ESPRESSO's energies for each area differ from VASP's by 1.1% on average, in 82 of our bare films.", "On average over the 83 of our bare TiO2 films that had both, one-shot HSE06 differs from self-consistent HSE06 by 1.2% in the energy for each area, -0.04 eV (-0.4%) in the ionisation energy and +0.40 eV (+10.1%) in the gap.", "All these functionals put the anatase, brookite and α-PbO₂-type crystals under rutile, but calorimetry has the first two 27 and 7 meV per cation over it (Ranade et al., 2002), so comparisons of TiO2's phases are biased against rutile."], "doubts": ["Some of these results are doubtful; see the notes after them."], "thickness_at_the_crystal's_density_nm": 1.4, "r²SCAN+rVV10_phase": "Of the 36 bonds that its middle has as cut, it has broken 0, and it has made 0 new. As vectors they lie 0.03 Å from the crystal's. The coordination there is 6.0. So it keeps its phase.", "energies": {"about": "The film's energy over that of its crystal and the gases, for the area of its two faces, so it's their mean. The cell takes up 8 H2O, as free molecules at 0 K.", "surface_energy_J_per_m2": {"r²SCAN+rVV10": -1.116, "r²SCAN": -1.02, "PBEsol": -1.136, "LDA": -1.71, "one-shot HSE06": -0.787, "HSE06": -0.795}, "the_compound's_usual_phase": "rutile (P4₂/mnm)", "the_film's_energy_over_that_phase's_crystal_and_the_gases_meV_per_cation": {"r²SCAN+rVV10": -342.9, "r²SCAN": -351.8, "PBEsol": -408.0, "LDA": -554.4, "one-shot HSE06": -329.3, "HSE06": -332.7}, "its_own_crystal's_part_of_that_meV_per_cation": {"r²SCAN+rVV10": -4.3, "r²SCAN": -42.5, "PBEsol": -63.4, "LDA": -35.8, "one-shot HSE06": -90.5, "HSE06": -91.7}, "coverage": "13.72 × (H2O taken up) per nm²", "energy_of_the_change_from_the_bare_film_eV": {"for": "each (H2O taken up)", "r²SCAN+rVV10": -1.045, "r²SCAN": -0.914, "PBEsol": -0.916, "LDA": -1.273, "one-shot HSE06": -0.749, "HSE06": -0.758, "methods_agree_on_the_sign": "yes"}}, "r²SCAN+rVV10_stress": {"about": "The film's stress beyond its crystal's, as the mean of its two faces. It's positive where a face would shrink, and x is along the cell's first axis.", "surface_stress_N_per_m": {"xx": 0.22, "yy": 0.72, "xy": 0.0}}, "levels_eV": {"the_top's_vacuum_over_the_bottom's": {"r²SCAN+rVV10": 0.0, "r²SCAN": 0.0, "PBEsol": 0.0, "LDA": 0.0, "HSE06": 0.0}, "about_the_edges": "Against the vacuum beside each face. The film's own edges are its last filled and first empty levels, wherever in the film they lie. The crystal's edges are those of the bulk, placed by the mean potential at the middle layers' cations, so they leave out surface states and confinement.", "the_film's_own_edges": {"r²SCAN+rVV10": {"top": {"ionisation_energy": 7.17, "electron_affinity": 4.45}, "bottom": {"ionisation_energy": 7.16, "electron_affinity": 4.45}, "gap": 2.71}, "one-shot HSE06": {"top": {"ionisation_energy": 7.86, "electron_affinity": 3.62}, "bottom": {"ionisation_energy": 7.86, "electron_affinity": 3.62}, "gap": 4.24}, "HSE06": {"top": {"ionisation_energy": 7.93, "electron_affinity": 4.07}, "bottom": {"ionisation_energy": 7.93, "electron_affinity": 4.07}, "gap": 3.86}}, "the_crystal's_edges": {"r²SCAN+rVV10": {"top": {"ionisation_energy": 7.15, "electron_affinity": 4.61}, "bottom": {"ionisation_energy": 7.14, "electron_affinity": 4.6}, "gap": 2.54}, "one-shot HSE06": {"top": {"ionisation_energy": 7.84, "electron_affinity": 3.78}, "bottom": {"ionisation_energy": 7.84, "electron_affinity": 3.78}, "gap": 4.06}, "HSE06": {"top": {"ionisation_energy": 7.92, "electron_affinity": 4.24}, "bottom": {"ionisation_energy": 7.92, "electron_affinity": 4.24}, "gap": 3.68}}, "change_in_the_crystal's_ionisation_energy_from_the_bare_film_as_the_faces'_mean": {"r²SCAN+rVV10": -1.02, "one-shot HSE06": -1.03, "HSE06": -1.03, "methods_agree_on_the_sign": "yes"}}, "r²SCAN+rVV10_structure": {"about": "Coordinations are Hoppe's effective ones, with their weighted bond lengths. An anion's charge is Bader's, with its hydrogens'. A face's anions are those down to 1.2 Å under its outer layer of cations.", "space_group_within_0.05_A": "P2_1/c", "its_cut_leaves_two_like_faces": true, "the_crystal": {"coordination": 6.0, "bond_A": 1.945, "bader_charge_e": 2.36, "anions": ["4 O on 3 cations at 1.95 Å, -1.18 e"]}, "layers_of_cations_from_the_top": {"coordination": [5.3, 6.0, 6.0, 6.0, 6.0, 5.3], "bond_A": [1.928, 1.943, 1.946, 1.946, 1.943, 1.928], "bader_charge_e": [2.33, 2.36, 2.36, 2.36, 2.36, 2.33]}, "spacings_between_them_A": [2.304, 2.332, 2.323, 2.332, 2.303], "their_changes_from_the_crystal's_percent": [-1.1, 0.1, -0.3, 0.1, -1.1], "each_face's_anions_and_any_foreign_ones_inside": {"top": ["2 O on 2 cations at 1.90 Å, -1.17 e", "2 O on 3 cations at 1.95 Å, -1.16 e", "2 OH2 on 0 cations, -0.00 e", "2 OH2 on 1 cation at 2.14 Å, +0.02 e"], "bottom": ["2 O on 2 cations at 1.90 Å, -1.17 e", "2 O on 3 cations at 1.95 Å, -1.16 e", "2 OH2 on 0 cations, -0.00 e", "2 OH2 on 1 cation at 2.14 Å, +0.02 e"]}, "cell_A": [[5.338, 0.0, 0.0], [0.0, 5.462, 0.0], [0.0, 0.0, 33.2]], "fractional_positions": {"H": "0.8366 0.6964 0.7895; 0.9150 0.1959 0.7895; 0.8433 0.3632 0.7540; 0.9064 0.8634 0.7539; 0.5450 0.9156 0.7416; 0.2034 0.4157 0.7415; 0.3091 0.9713 0.7122; 0.4392 0.4716 0.7122; 0.8083 0.4463 0.2878; 0.9382 0.9465 0.2877; 0.0442 0.5022 0.2584; 0.7022 0.0022 0.2584; 0.3409 0.0545 0.2461; 0.4045 0.5546 0.2460; 0.3327 0.7220 0.2105; 0.4109 0.2215 0.2105", "O": "0.8034 0.8576 0.7784; 0.9475 0.3574 0.7784; 0.4904 0.9964 0.7168; 0.2578 0.4964 0.7167; 0.7531 0.4213 0.7034; 0.9952 0.9214 0.7033; 0.7576 0.7876 0.6432; 0.9898 0.2877 0.6431; 0.4867 0.1542 0.6367; 0.2610 0.6542 0.6366; 0.2466 0.0283 0.5762; 0.5010 0.5283 0.5762; 0.7440 0.9067 0.5637; 0.0035 0.4068 0.5637; 0.7497 0.2736 0.5056; 0.9976 0.7737 0.5056; 0.2498 0.1442 0.4944; 0.4976 0.6443 0.4944; 0.2437 0.5112 0.4363; 0.5033 0.0112 0.4363; 0.7463 0.3897 0.4237; 0.0008 0.8897 0.4237; 0.9863 0.2638 0.3633; 0.7608 0.7637 0.3633; 0.2577 0.6300 0.3569; 0.4896 0.1301 0.3568; 0.2522 0.9963 0.2967; 0.4944 0.4964 0.2966; 0.9896 0.4214 0.2833; 0.7569 0.9212 0.2832; 0.3003 0.5605 0.2216; 0.4440 0.0602 0.2216", "Ti": "0.7656 0.1227 0.6746; 0.9823 0.6227 0.6746; 0.4933 0.8457 0.6052; 0.2544 0.3456 0.6052; 0.9949 0.0897 0.5350; 0.7526 0.5896 0.5350; 0.4947 0.3284 0.4650; 0.2524 0.8283 0.4650; 0.9930 0.5723 0.3948; 0.7540 0.0722 0.3948; 0.2651 0.2951 0.3254; 0.4818 0.7951 0.3254"}}, "notes_on_the_results": {"doubts": ["Some of its molecules are on no cation, and can turn at little cost, so its levels and the vacuum's step are those of just one of many nearly tied arrangements."]}, "run_times": ["a crystal's r²SCAN+rVV10 relaxation in VASP, with steps from PET-MAD, 2 runs (6 atoms): 218 to 370 s each on 8 vCPUs (AMD EPYC, Intel Xeon).", "a search of the faces with the learned potential PET-MAD, 6 runs (36 to 60 atoms): 166 to 684 s each on 16 vCPUs (AMD EPYC, Intel Xeon).", "a film's r²SCAN+rVV10 relaxation in VASP, with steps from PET-MAD, 8 runs (36 to 60 atoms): 738 to 1,979 s each on 16 vCPUs (AMD EPYC, Intel Xeon).", "relaxations with the learned potential PET-MAD, 2 runs (60 atoms): 25 to 39 s each on 8 vCPUs (Intel Xeon).", "a film's single points in VASP, in r²SCAN+rVV10, r²SCAN, PBEsol and the LDA, with Bader's charges by critic2, 2 runs (36 to 60 atoms): 1,109 to 1,207 s each on 16 vCPUs (AMD EPYC).", "a film's one-shot HSE06 single point in VASP, after one in r²SCAN+rVV10, 2 runs (36 to 60 atoms): 437 to 720 s each on 16 vCPUs (AMD EPYC, Intel Xeon).", "a film's HSE06 single point in VASP, after one in r²SCAN+rVV10, 2 runs (36 to 60 atoms): 3,594 to 4,430 s each on 32 vCPUs (AMD EPYC).", "a crystal's single points in VASP, in r²SCAN+rVV10, r²SCAN, PBEsol and the LDA, with Bader's charges by critic2, 3 runs (6 atoms): 137 to 302 s each on 8 vCPUs (AMD EPYC).", "a crystal's one-shot HSE06 single point in VASP, after one in r²SCAN+rVV10, 3 runs (6 atoms): 66 to 351 s each on 8 vCPUs (AMD EPYC, Intel Xeon).", "a crystal's HSE06 single point in VASP, after one in r²SCAN+rVV10, 2 runs (6 atoms): 801 to 1,172 s each on 16 vCPUs (AMD EPYC).", "a crystal's HSE06 single point in VASP, after one in r²SCAN+rVV10 (6 atoms): 2,179 s on 32 vCPUs (AMD EPYC).", "a molecule's r²SCAN+rVV10 relaxation in VASP, and its single points in the other functionals (3 atoms): 457 s on 16 vCPUs (AMD EPYC)."]}